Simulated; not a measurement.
{"formula": "NiTi3Te6", "space_group": "R-3", "property": "orbital make-up of the electronic states", "method": {"name": "r²SCAN, with Löwdin's projections of the states", "program": "our DFT code", "known_error": "In our tests on 61 crystals, our DFT code and VASP agreed within 0.05 eV on a centre and 1 point on a share nine times in ten, but another choice of orbitals often changes a share by 10 to 60% of itself, and typically moves a centre by 0.1 eV, or by 0.3 for an early metal's d and 0.7 for a metal's p."}, "notes": ["Our DFT code projects the states on free atoms' orbitals, made orthogonal by Löwdin's method, and our own script averages over energy, so counts and shares are approximate.", "A shell's centre is the mean energy of the middle 80% of its filled states, over all its element's atoms, and its marks are the means around their 10% and 90% points. Its count includes its share of the bonds, so a formally empty shell has one too.", "Energies are from the Fermi level, and states are counted down to −12 eV, or −17 for Ti 3d, Te 5s and Te 5p. A shell may have gaps between its marks, so its centre is a mean and needn't be a level. Weight in a distant band can pull a mark far out, and the centre too.", "Densities of states are of both spins, and are converged to about 5%, except beside narrow peaks and in dips. Those at the Fermi level are averaged over about 0.1 eV, so beside a steep edge they take in its tail.", "The rest of the states lies in shells that aren't named, such as most elements' outer s, or in no orbital, as between the atoms. Most metals' empty p shells aren't projected on, so their neighbours' counts and shares take in part of that weight.", "These states are calculated without spin–orbit coupling, which would split Te 5p.", "The remaining notes are on the crystal's structure and ground state.", "r²SCAN can give a metal moments that are too large, or that the real one lacks, and can choose the wrong order."], "values": {"filled_shells": {"Ni 3d": {"electrons_per_atom": 8.9, "centre_eV": -2.07, "lower_mark_eV": -3.8, "upper_mark_eV": -0.8}, "Ti 3d": {"electrons_per_atom": 2.9, "centre_eV": -2.29, "lower_mark_eV": -5.8, "upper_mark_eV": -0.3}, "Te 5s": {"electrons_per_atom": 1.8, "centre_eV": -11.63, "lower_mark_eV": -12.5, "upper_mark_eV": -9.1}, "Te 5p": {"electrons_per_atom": 4.4, "centre_eV": -3.3, "lower_mark_eV": -5.3, "upper_mark_eV": -1.3}}, "states_at_the_fermi_level_per_eV_per_atom": 0.44, "mean_states_per_eV_per_atom_in_ranges_from_the_fermi_level": {"−1.5 to 0 eV": 0.56, "−0.3 to 0 eV": 0.48, "0 to 0.3 eV": 0.56, "0 to 1.5 eV": 1.07}, "shares_at_the_fermi_level_percent": {"Ti 3d": 59, "Te 5p": 22, "Ni 3d": 13, "Te 5s": 2, "the rest": 4}, "states_at_the_fermi_level_per_eV_per_atom_of_its_element": {"Ni 3d": 0.59, "Ti 3d": 0.87, "Te 5s": 0.012, "Te 5p": 0.16}}, "structure": {"cell": {"a": 6.663, "c": 19.194}, "sites": [["Ni", "3a", 0, 0, 0], ["Ti", "3b", 0, 0, 0.5], ["Ti", "6c", 0, 0, 0.1657], ["Te", "18f", 0.0002, 0.3351, 0.9206]], "relaxed_in": "r²SCAN", "starting_structure": "a calculated one from the Open Quantum Materials Database"}, "ground_state": {"method": "r²SCAN", "program": "our DFT code", "energy_above_hull_meV_per_atom": 63, "magnetic_order": "ferrimagnetic"}, "notes_on_the_results": {"notes": ["Within 1.5 eV of the Fermi level the density of states, per eV and atom and averaged over about 0.1 eV, is highest (1.55) at +1.15 eV. Within 1.5 eV of the Fermi level it is lowest (0.37) at −0.70 eV."]}, "run_times": {"this_property": ["Our DFT code, r²SCAN single point with density of states (10 atoms, 7×7×7 k-mesh, 12×12×12 k-mesh for the density of states, spin-polarised): 87 s on 16 vCPUs (AMD EPYC)."]}}